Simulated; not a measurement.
{"formula": "NaLi2CuS2", "space_group": "Ibam", "property": "relaxed structure and formation energy", "method": {"name": "r²SCAN", "program": "dft", "known_error": "On compounds other than oxides and halides in our tests, it missed measured formation enthalpies by 0.06 eV per atom and volumes by 1.6% on average. Its competing phases and elements may have used any of our builds. Put on one zero, their energies agreed within 0.13 meV per atom in nine of ten, but about one magnetic run in fifty ended in another state."}, "notes": ["A learned potential took the relaxation's first steps, and DFT finished it. No distortion of lower symmetry was looked for, except any that an order of spins or orbitals brings, so the crystal may be unstable against one.", "The hull is built from a list of measured and predicted phases of these elements, in the same method. Most of those were relaxed by a learned potential and then loosely by DFT, which in a few left the potential's cell as it was.", "In our tests the cohesive energies of 22 transition metals missed by 0.4 eV per atom on average, and a compound carries its elements' errors in proportion.", "The formation energy is relative to bcc Na, bcc Li, fcc Cu and orthorhombic S₈.", "Our list of phases has no other structure of this formula, so none was compared.", "r²SCAN puts Cu's and Ag's filled d levels too high, so such a compound's gap is typically 0.6 to 1.1 eV too narrow, and can close."], "values": {"formation_energy_eV_per_atom": -1.118, "energy_above_hull_meV_per_atom": 44, "cohesive_energy_eV_per_atom": 3.46, "band_gap_eV": 2.57, "gap_is_direct": false, "least_direct_gap_eV": 2.62, "density_g_per_cm3": 2.54, "volume_Å3_per_atom": 17.9, "magnetic_order": "none", "dimensions_of_bonding": 3, "is_polar": false, "nearest_neighbours_Å": {"Cu–S": 2.17, "Li–S": 2.41, "Na–S": 2.73}, "neighbours": {"Na": "4 S at 2.73 Å [NaS₄ tetrahedron, angles 105 to 115°]", "Li": "4 S (2 at 2.41 and 2 at 2.59 Å) [LiS₄ tetrahedron, angles 100 to 124°]", "Cu": "2 S at 2.17 Å (180° apart)", "S": "1 Cu at 2.17 Å, 4 Li (2 at 2.41 and 2 at 2.59 Å) and 2 Na at 2.73 Å"}, "shortest_distances_of_other_pairs_Å": {"Li–Li": 2.9, "Na–Li": 3.06, "Na–Na": 3.19, "Cu–Cu": 3.19, "Li–Cu": 3.21, "Na–Cu": 3.3}, "lowest_mixture_of_other_formulas": [{"formula": "Li2S", "space_group": "Fm-3m", "share_of_atoms": 0.4, "formation_energy_eV_per_atom": -1.511, "structure_is_from": "the Materials Project"}, {"formula": "Na3Cu4S4", "space_group": "Pbam", "share_of_atoms": 0.367, "formation_energy_eV_per_atom": -0.756, "structure_is_from": "the Materials Project"}, {"formula": "NaLiS", "space_group": "P4/nmm", "share_of_atoms": 0.2, "formation_energy_eV_per_atom": -1.403, "structure_is_from": "the Materials Project"}, {"formula": "Cu", "share_of_atoms": 0.033}], "energy_above_that_mixture_meV_per_atom": 44}, "structure": {"cell": {"a": 5.77, "b": 11.682, "c": 6.372}, "sites": [["Na", "4a", 0, 0, 0.25], ["Li", "8g", 0, 0.2619, 0.25], ["Cu", "4d", 0.5, 0, 0], ["S", "8j", 0.2446, 0.3587, 0]], "relaxed_in": "r²SCAN", "before_relaxation": {"source": "a calculated one, made by putting other elements into a structure from the Materials Project or the Crystallography Open Database and relaxing it with the learned potential PET-OMat", "space_group": "Ibam", "cell": {"a": 5.791, "b": 11.675, "c": 6.438}, "sites": [["Na", "4a", 0, 0, 0.25], ["Li", "8g", 0, 0.2626, 0.25], ["Cu", "4d", 0.5, 0, 0], ["S", "8j", 0.245, 0.3573, 0]]}}, "notes_on_the_results": {"notes": ["Through its 4 S, Na shares edges with 2 Na and 2 Li, and corners with 12 Li. Through its 4 S, Li shares edges with 1 Na and 4 Li, and corners with 6 Na and 4 Li (Li–S–Li 119°). That count leaves out Cu.", "No moments survive from a start with parallel spins.", "The band gap is indirect, from the zone-boundary point k = (0, 1, 0) to Γ. The least direct gap lies at the zone-boundary point k = (0, 1, 0). Here k is in the reciprocal axes of the conventional cell."]}, "run_times": {"relaxation_and_ground_state": ["The learned potential PET-MAD, first guess at the structure, which DFT may not use (12 atoms): 11 s on 4 vCPUs (AMD EPYC).", "r²SCAN single point, 2 runs (12 atoms): 22 s (200 k-points) and 24 s (48 k-points, spin-polarised) on 4 vCPUs (Intel Xeon).", "r²SCAN relaxation (12 atoms, 48 k-points, 4 steps): 22 s on 4 vCPUs (Intel Xeon).", "r²SCAN single point with band energies, 2 runs (12 atoms, 48 k-points): 9 s (bands at 18 k-points) and 21 s (bands at 76 k-points) on 4 vCPUs (Intel Xeon).", "Together these used 7.3 vCPU-minutes."]}}